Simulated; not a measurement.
{"formula": "CaMg6Cu6", "space_group": "Immm", "property": "Bader charges", "method": {"name": "r²SCAN, with Bader's analysis of the density", "program": "our DFT code", "known_error": "In our tests on over 100 crystals, our DFT code's and VASP's mean charges of an element differed by 0.01 e in the median, and by about 0.3 e at most, in perchlorates, where our DFT code's match a calculation with all the electrons."}, "notes": ["Sites are numbered by element in the order of the structure's list, and are given only where an element's atoms differ by 0.05 e or more.", "A Bader charge is not an oxidation state: in a salt it's usually smaller, and in an alloy it also counts how the atoms share the space.", "Our own script averages the atoms' charges, and gives any maximum of the density on a bond between two like atoms of a non-metal or metalloid to those atoms.", "Electrons between the atoms, as in an electride, count as an atom's unless the density has a maximum there."], "values": {"mean_charges_e": {"Ca": 1.28, "Mg": 1.37, "Cu": -1.58}, "charges_of_unlike_sites_e": {"Mg1": 1.33, "Mg2": 1.38, "Mg3": 1.4, "Cu1": -1.52, "Cu2": -1.61}, "mean_basin_volumes_Å3": {"Ca": 14.5, "Mg": 7.8, "Cu": 26.0}}, "structure": {"cell": {"a": 5.172, "b": 9.129, "c": 9.198}, "sites": [["Ca", "2a", 0, 0, 0], ["Mg", "4g", 0, 0.3375, 0], ["Mg", "4i", 0, 0, 0.3477], ["Mg", "4j", 0.5, 0, 0.1903], ["Cu", "4h", 0, 0.268, 0.5], ["Cu", "8k", 0.25, 0.25, 0.25]], "relaxed_in": "r²SCAN", "starting_structure": "a calculated one from the Alexandria database"}, "ground_state": {"method": "r²SCAN", "program": "our DFT code", "energy_above_hull_meV_per_atom": 42, "magnetic_order": "none"}, "run_times": {"this_property": ["Our DFT code, r²SCAN single point with Bader charges (13 atoms, 500 k-points): 17 s on 16 vCPUs (AMD EPYC)."]}}